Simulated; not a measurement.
{"formula": "MnO2", "space_group": "P4_2/mnm", "property": "altermagnetism and spin splitting", "method": {"name": "r²SCAN+U (U = 1.7 eV on Mn)", "program": "dft", "known_error": "Its classing of a given order agreed with a second analysis for all 137 antiferromagnets in our tests, and r²SCAN overstated the largest splitting by 40% in the one metal that we set against photoemission (Yang et al., arXiv:2405.12575)."}, "notes": ["These values belong to the calculated collinear order, which may well not be the real one, and another order would have others.", "A mean splitting is over a k-mesh with points where symmetry allows no splitting, which in our tests made it typically 5% too low, and can hide most of a small one.", "The remaining notes are on the crystal's structure and ground state.", "In our tests on oxides, the gap in r²SCAN with a U missed measured ones by 0.5 eV on average, and was about as often too wide as too narrow.", "r²SCAN+U can choose the wrong magnetic order, or give one to a crystal that really has none."], "values": {"is_altermagnet": true, "largest_spin_moment_within_a_sphere_μB": 2.52, "wave_type": "d", "mean_splitting_in_the_top_1_eV_of_filled_states_eV": 0.087, "mean_splitting_in_the_bottom_1_eV_of_empty_states_eV": 0.31, "largest_splitting_in_those_filled_states_eV": 0.615, "is_clearly_below_other_sorts_of_order": false, "best_other_order_less_best_altermagnet_meV_per_magnetic_atom": 0.1}, "measured": ["Measured: ordered moment 2.34 μB (rutile, for Mn, neutron scattering).", "Measured: ordered moment 2.34 μB (for Mn)."], "structure": {"cell": {"a": 4.387, "c": 2.879}, "sites": [["Mn", "2a", 0, 0, 0], ["O", "4f", 0.3052, 0.3052, 0]], "relaxed_in": "r²SCAN+U (U = 1.7 eV on Mn)", "starting_structure": "a calculated one from the Materials Project"}, "ground_state": {"method": "r²SCAN+U", "program": "dft", "energy_above_hull_meV_per_atom": 0, "magnetic_order": "antiferromagnetic"}, "notes_on_the_results": {"notes": ["In the calculated order, spins are parallel out to 2.88 Å, and opposed in all of the Mn–Mn pairs at 3.42 Å and in none at 4.39 Å. The real crystal's pattern can be another.", "It is an altermagnet, of d-wave type. No translation or inversion takes one spin's atoms to the other's, but a fourfold screw rotation does. So the two spins' bands are split, with a sign that changes across two surfaces through Γ. Of the orders that were searched, the best that isn't an altermagnet lies within 1 meV per Mn of it, which is too close to rank. An order that alternates from cell to cell is no altermagnet. For each of the 5 distinct ways to double the cell, the one that is most like this order was also run, with no atom moved from this order's own relaxed structure. The lowest of those, which alternates across the (011) planes, lies 5.1 meV per Mn higher. The energy that is given for the best other order counts the lowest of the doubled cells too.", "The splittings leave out spin–orbit coupling, and are between each band and the same band of the other spin at its k-point. The largest splitting found in the top 1 eV of the filled states is 0.62 eV, between −1.59 and −0.98 eV from the valence top, at a point near k = (0.17, 0.17, 0.21). Bands are paired in order of energy, which understates a splitting where they cross. Here k is in the reciprocal axes of the conventional cell.", "The remaining notes are on the crystal's structure and ground state.", "The crystal's relaxation began in space group Pnnm with 6 atoms in the primitive cell, and ended within 0.03 Å of the higher symmetry of space group P4_2/mnm."]}, "run_times": {"this_property": ["r²SCAN+U single point, 6 runs (spin-polarised): from 16 s (6 atoms, 384 k-points) to 22 s (12 atoms, 192 k-points) on 4 vCPUs (AMD EPYC), summing to 1.9 min."]}}